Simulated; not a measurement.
{"formula": "Mn3O4", "space_group": "I4_1/amd", "property": "the phonon spectrum, its stability, and the vibrational entropy and zero-point energy", "method": {"name": "harmonic phonons, starting from the crystal as relaxed in r²SCAN+U (U = 1.7 eV on Mn)", "program": "dft", "settings": {"functional": "PBEsol"}, "run_in": "PBEsol", "as_run": ["The crystal was first relaxed again in that method, from 11.31 to 10.74 Å³ per atom. Its largest moment there is 3.63 μB, where r²SCAN+U gave 4.03.", "The LO–TO splitting is from Born charges and ε∞ found by perturbation theory with PBEsol."], "by_quantity": ["standard entropy: PBEsol, harmonic, at 298 K, on the crystal relaxed again in that", "heat capacity: PBEsol, harmonic, at constant volume, at 298 K, on the crystal relaxed again in that", "highest phonon at Γ without LO–TO splitting: PBEsol, harmonic, on the crystal relaxed again in that"], "in_general": "Force constants come from frozen waves, after relaxing the crystal again if the functional is another, and the LO–TO splitting from Born charges. Anharmonicity is left out, so a structure that heat keeps stable can have imaginary modes. Soft modes depend strongly on the cell, and therefore on the functional. Nine in ten simple crystals' entropies lie within 6% of measured ones (76 tests; CRC Handbook; Robie and Hemingway, 1995). The DFT code gives the forces and Born charges. Our own scripts find the force constants and frequencies at the calculated wavevectors. phonopy interpolates between them, and the scripts sum over its modes."}, "structure": {"origin_choice": 2, "cell": {"a": 5.78, "c": 9.48}, "sites": [["Mn", "4a", 0, 0.75, 0.125], ["Mn", "8d", 0, 0, 0.5], ["O", "16h", 0, 0.0277, 0.258]], "relaxed_in": "r²SCAN+U (U = 1.7 eV on Mn)", "starting_structure": "a measured one from the Crystallography Open Database"}, "values": {"has_no_imaginary_phonon_by_PBEsol": true, "lowest_optical_phonon_at_Γ_(negative_if_imaginary)_by_PBEsol_in_cm⁻¹": 110, "highest_phonon_at_Γ_without_the_LO_shift_by_PBEsol_in_cm⁻¹": 608, "lowest_phonon_among_the_waves_that_double_the_cell_(negative_if_imaginary)_by_PBEsol_in_cm⁻¹": 72, "most_imaginary_phonon_(negative_or_0_if_there_is_none)_by_PBEsol_in_cm⁻¹": 0, "top_of_the_phonon_spectrum_by_PBEsol_in_cm⁻¹": 621, "mean_phonon_frequency_by_PBEsol_in_cm⁻¹": 332, "ratio_of_the_lowest_phonon_gap's_upper_edge_to_its_lower_(1_if_there_is_no_gap)_by_PBEsol": 1, "zero-point_energy_by_PBEsol_in_meV_per_atom": 61.8, "vibrational_entropy_at_298_K_by_PBEsol_in_J/(K·mol_of_atoms)": 20.0, "harmonic_heat_capacity_at_298_K_by_PBEsol_in_J/(K·mol_of_atoms)": 19.7}, "notes_on_the_results": {"notes": ["Harmonic phonons with PBEsol, by frozen waves at 5 distinct wavevectors, interpolated by phonopy from a superlattice that is at least 11 Å across. The crystal was first relaxed again in that method, from 11.31 to 10.74 Å³ per atom. Its largest moment there is 3.63 μB, where r²SCAN+U gave 4.03. With its moments it has less symmetry than is printed, which can split modes. The LO–TO splitting is from Born charges and ε∞ found by perturbation theory with PBEsol.", "Structure in PBEsol: {\"group\": \"I4_1/amd\", \"origin\": 2, \"cell\": {\"a\": 5.687, \"c\": 9.3}, \"sites\": [[\"Mn\", \"4a\", 0, 0.75, 0.125], [\"Mn\", \"8d\", 0, 0, 0.5], [\"O\", \"16h\", 0, 0.0247, 0.2558]]} Neighbours: Mn1 has 4 O at 1.98 Å [MnO₄ tetrahedron, angles 104 to 112°]. Mn2 has 6 O (4 at 1.91 and 2 at 2.28 Å) [MnO₆ octahedron, uneven bonds, angles 84 to 96°]. O has 4 Mn (2 at 1.91, 1 at 1.98 and 1 at 2.28 Å). The shortest Mn–Mn distance is 2.84 Å.", "Stability: no mode is imaginary at the wavevectors that were calculated, and the interpolation finds none between them, though it can miss a weak instability to a uniform strain.", "At Γ the optical modes are at 110, 114, 123, 143, 151, 158, 160, 167, 174, 204, 212, 224, 246, 249, 261, 277, 282, 324, 330, 349, 357, 360, 378, 396, 404, 434, 467, 479, 482, 487, 507, 525, 530, 570, 570, 577, 581, 589 and 608 cm⁻¹. That is without the field of a longitudinal wave, with which the highest is 621 cm⁻¹. No mode elsewhere is higher.", "On the zone's boundary, where a wave doubles the cell, the lowest mode at each point is 72 cm⁻¹ at q = (1/2, 0, 1/2), 76 cm⁻¹ at q = (0, 0, 1) and 93 cm⁻¹ at q = (1/2, 1/2, 0). The softest has 76% of its kinetic energy on Mn and 24% on O. Mn moves furthest. Here q is in the reciprocal axes of the conventional cell.", "The spectrum has no gap wider than 6 cm⁻¹.", "The mean frequency is 332 cm⁻¹. By element it is 231 for Mn and 408 for O. At 298 K the root-mean-square displacement along one axis, averaged over all directions, is 0.082 Å for Mn and 0.087 Å for O.", "The zero-point energy is 61.8 meV per atom, and the vibrational free energy, with it, is 34 meV per atom at 298 K, −54 at 600 K and −228 at 1000 K. At 298 K the entropy is 20.0 and the heat capacity at constant volume 19.7 J/(K·mol of atoms), which is 79% of 3R. These leave out anharmonicity, thermal expansion and the spins' part.", "Dispersion: every mode's frequency in cm⁻¹ along three lines from Γ, in the reciprocal axes of the conventional cell, up to the wave that doubles the primitive cell. A point with * is interpolated. At ζ = 0 the modes have the field of a long wave along that line. The moments make some equivalent directions unlike. Each line is only one of those, and its indices don't say how it lies beside the spins' layers.", "Along (ζ, 0, 0), ζ = 0: 0 (×3), 110, 114, 123, 143, 151, 158, 161, 167, 174, 204, 214, 226, 246, 249, 261, 277, 282, 324, 330, 350, 359, 360, 378, 397, 404, 434, 467, 480, 487, 507, 525, 530, 536, 570, 577, 581, 588, 608, 621; ζ = 1/2*: 74, 84, 104, 107, 117, 132, 140, 163, 164, 179, 180, 188, 197, 209, 235, 242, 242, 278, 289, 301, 306, 322, 328, 335, 368, 387, 390, 426, 435, 467, 477, 508, 514, 530, 531, 536, 539, 565, 577, 586, 592, 618; ζ = 1: 76 (×2), 96 (×2), 153 (×2), 160 (×2), 160 (×2), 172 (×2), 211 (×2), 227 (×2), 277 (×2), 299 (×2), 306 (×2), 349 (×2), 382 (×2), 399 (×2), 454 (×2), 484 (×2), 502 (×2), 518 (×2), 570 (×2), 586 (×2), 597 (×2).", "Along (ζ, ζ, 0), ζ = 0: 0 (×3), 110, 114, 123, 143, 151, 158, 162, 167, 174, 204, 212, 227, 246, 249, 261, 277, 282, 324, 330, 349, 360, 360, 378, 397, 404, 434, 467, 482, 487, 507, 525, 530, 535, 570, 577, 581, 587, 608, 621; ζ = 1/4*: 54, 69, 113, 113, 132, 139, 140, 143, 166, 172, 172, 174, 188, 204, 224, 224, 243, 285, 285, 307, 311, 312, 340, 347, 358, 390, 397, 418, 438, 471, 489, 497, 513, 524, 533, 533, 560, 571, 576, 584, 593, 612; ζ = 1/2: 93 (×2), 120 (×2), 139 (×2), 158 (×2), 167 (×2), 188 (×2), 208 (×2), 225 (×2), 257 (×2), 288 (×2), 303 (×2), 350 (×2), 357 (×2), 425 (×2), 450 (×2), 510 (×2), 536 (×2), 542 (×2), 558 (×2), 563 (×2), 582 (×2).", "Along (0, 0, ζ), ζ = 0: 0 (×3), 110, 114, 123, 143, 152, 158, 160, 171, 174, 204, 212, 224, 246, 261, 277, 282, 302, 324, 330, 349, 357, 378, 396, 397, 404, 436, 467, 479, 482, 487, 507, 526, 530, 570, 570, 581, 583, 589, 608; ζ = 1/2*: 44, 51, 93, 105, 109, 136, 150, 155, 158, 161, 173, 183, 210, 212, 219, 241, 267, 278, 286, 303, 317, 319, 349, 354, 378, 391, 397, 402, 442, 463, 481, 484, 493, 505, 522, 525, 570, 570, 583, 587, 589, 605; ζ = 1: 76 (×2), 96 (×2), 153 (×2), 160 (×2), 160 (×2), 172 (×2), 211 (×2), 227 (×2), 277 (×2), 299 (×2), 306 (×2), 349 (×2), 382 (×2), 399 (×2), 454 (×2), 484 (×2), 502 (×2), 518 (×2), 570 (×2), 586 (×2), 597 (×2)."]}, "run_times": {"this_calculation": ["PBEsol single point (14 atoms, 4×4×4 k-mesh, spin-polarised): 26 s on 4 vCPUs (Intel Xeon).", "PBEsol single point, 100 runs (spin-polarised): from 23 s (14 atoms, 256 k-points) to 9.2 min (28 atoms, 256 k-points) on 16 vCPUs, summing to 6.6 h.", "PBEsol relaxation (14 atoms, 5×5×5 k-mesh, spin-polarised, 7 steps): 77 s on 16 vCPUs (Intel Xeon).", "PBEsol single point with band energies, 2 runs (14 atoms, 245 k-points, spin-polarised): 39 s (bands at 35 k-points) and 51 s (bands at 245 k-points) on 16 vCPUs (Intel Xeon).", "PBEsol DFPT permittivity and Born charges with their ground state (14 atoms, 245 k-points, 384-point k-mesh for the field's response in a reduced basis, spin-polarised): 4.7 min on 16 vCPUs (Intel Xeon).", "phonopy, phonon spectrum and thermal properties from given force constants (14 atoms): 4 s on 4 vCPUs (AMD EPYC).", "phonopy, phonon dispersion from given force constants (14 atoms): 2 s on 4 vCPUs (AMD EPYC).", "Together these used 108 vCPU-hours."]}}